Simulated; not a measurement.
{"formula": "Sr6As3N", "space_group": "P2_1/c", "property": "spin–orbit splittings at the band edges", "method": {"name": "r²SCAN with spin–orbit coupling", "program": "dft", "known_error": "In our tests on 11 semiconductors with no atom heavier than tellurium, r²SCAN's split-off energies were typically 5% under the measured ones (in Carrier and Wei, arXiv:cond-mat/0403409), while its gaps are usually too narrow, and its spin splittings have had only one test against measurement (Sakano et al., arXiv:1205.3005)."}, "notes": ["The bands, and so the gap, were made self-consistent with spin–orbit coupling, with no atom moved.", "The crystal has an inversion, which with time reversal keeps every level twofold, so no band's spins are split.", "Coordinates of k are in the reciprocal axes of the conventional cell."], "caution": "The crystal's structure or ground state is in some doubt; see the notes after the results.", "values": {"r²SCAN_gap_without_the_coupling_eV": 1.11, "r²SCAN_gap_with_the_coupling_eV": 1.09, "valence_top_at": "zone-boundary point k = (0.5, 0.5, −0.5)", "conduction_bottom_at": "Γ", "valence_spin_splitting_meV": 0, "valence_spin_splitting_coefficient_α_eV_Å": 0, "conduction_spin_splitting_meV": 0, "conduction_spin_splitting_coefficient_α_eV_Å": 0}, "structure": {"cell": {"a": 7.351, "b": 7.825, "c": 12.866, "beta": 124.93}, "sites": [["Sr", "4e", 0.1516, 0.1761, 0.4422], ["Sr", "4e", 0.2633, 0.7091, 0.4349], ["Sr", "4e", 0.389, 0.0546, 0.2685], ["As", "2a", 0, 0, 0], ["As", "4e", 0.2268, 0.0718, 0.7487], ["N", "2d", 0.5, 0, 0.5]], "relaxed_in": "r²SCAN+rVV10", "starting_structure": "a calculated one from the Alexandria database"}, "ground_state": {"method": "r²SCAN+rVV10", "program": "dft", "energy_above_hull_meV_per_atom": 64, "magnetic_order": "none"}, "notes_on_the_results": {"notes": ["Without the coupling, neither edge is a threefold level that lies clear of the other bands, so no split-off energy is given.", "The remaining notes are on the crystal's structure and ground state.", "At its size, the gap in r²SCAN+rVV10 is typically 20 to 40% too narrow, by our tests, and can be under half the real one."]}, "run_times": {"this_property": ["r²SCAN single point (20 atoms, 18 k-points): 15 s on 4 vCPUs (AMD EPYC).", "r²SCAN single point (20 atoms, 72 k-points): 14 s on 16 vCPUs (AMD EPYC).", "r²SCAN single point with band energies (20 atoms, 18 k-points, bands at 53 k-points): 20 s on 16 vCPUs (AMD EPYC).", "r²SCAN single point with band energies (20 atoms, 18 k-points, bands at 10 k-points): 24 s on 4 vCPUs (AMD EPYC).", "r²SCAN+SOC single point with band energies (20 atoms, 18 k-points, with a search for the band edges over many further k-points): 26 s on 16 vCPUs (AMD EPYC).", "Together these used 19 vCPU-minutes."]}}